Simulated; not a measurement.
{"formula": "AuSn", "space_group": "P6_3/mmc", "property": "relaxed structure and ground state", "method": {"name": "optB86b-vdW", "program": "VASP 6.6.1", "in_general": "The crystal is relaxed with density functional theory in VASP, a plane-wave PAW code, using optB86b-vdW, a nonlocal van der Waals functional, with spin. DFT starts from a learned potential's guess (PET-MAD or PET-OMat) where that lies near the starting structure, and from the starting structure too where the guess goes far. A few collinear magnetic orders are tried wherever a moment survives, and the relaxation keeps the starting symmetry unless such an order lowers it. All this is at 0 K, for perfectly ordered crystals, without zero-point energy, spin–orbit coupling or a Hubbard U. VASP gives the energies, forces and stresses, and our own optimiser moves the atoms and the cell, with the stress corrected for the finite cutoff."}, "values": {"volume_Å3_per_atom": 23.23, "density_g_per_cm3": 11.28, "formation_energy_eV_per_atom": -0.174, "band_gap_eV": 0.0, "magnetic_order": "none"}, "structure": {"cell": {"a": 4.365, "c": 5.633}, "sites": [["Au", "2a", 0, 0, 0], ["Sn", "2c", "1/3", "2/3", 0.25]], "relaxed_in": "optB86b-vdW", "starting_structure": "a measured one from the Crystallography Open Database", "before_relaxation": {"space_group": "P6_3/mmc", "cell": {"a": 4.323, "c": 5.523}, "sites": [["Au", "2a", 0, 0, 0], ["Sn", "2c", "1/3", "2/3", 0.25]]}}, "measured": ["Measured at an unlisted temperature: a = 4.323 Å and c = 5.523 Å (Zeitschrift für Physikalische Chemie, Abteilung B: Chemie der Elementarprozesse, Aufbau der Materie 14, 91, 1931; COD 1510301). Cells that old were often given in kX units, and so may be 0.2% too short. The relaxed volume is 4.0% larger."], "notes_on_the_results": {"notes": ["Relaxed AuSn: space group P6_3/mmc, 4 atoms in the primitive cell, 23.23 Å³ per atom, 11.28 g/cm³", "Neighbours: Au has 2 Au at 2.82 Å and 6 Sn at 2.89 Å. Sn has 6 Au at 2.89 Å. The shortest Sn–Sn distance is 3.78 Å.", "Formation energy: −0.174 eV per atom, from fcc Au (space group Fm-3m) and white Sn (space group I4_1/amd; optB86b-vdW puts this form 23 meV per atom lower than grey Sn).", "Magnetism: no moments. No lower state came from starting with parallel spins.", "Band gap (optB86b-vdW): none, so it is a metal. The density of states at the Fermi level, averaged over about 0.1 eV, is 0.34 per eV per atom."]}, "run_times": {"this_calculation": ["VASP, optB86b-vdW single point, 3 runs (4 atoms, light settings): from 24 s (294 k-points) to 33 s (294 k-points, spin-polarised) on 16 vCPUs, summing to 83 s.", "The learned potential PET-OMat, finite-difference Hessian to precondition DFT's relaxation, 2 runs (4 atoms): 8 s each on 4 vCPUs (Intel Xeon).", "VASP, optB86b-vdW relaxation, 2 runs (4 atoms): 73 s (294 k-points, 3 steps) and 3.0 min (1,440 k-points, 4 steps) on 16 vCPUs (Intel Xeon).", "VASP, optB86b-vdW single point with band energies (4 atoms, 567 k-points, bands at 114 k-points): 69 s on 16 vCPUs (AMD EPYC).", "Together these used 1.8 vCPU-hours."]}}